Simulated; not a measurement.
{"formula": "FeF2", "space_group": "P4_2/mnm", "property": "relaxed structure and ground state", "method": {"name": "r²SCANh", "program": "dft", "in_general": "The crystal is relaxed with density functional theory in a plane-wave PAW code, using r²SCANh, a hybrid of r²SCAN with a tenth of exact exchange, with spin. DFT starts from a learned potential's guess (PET-MAD or PET-OMat) where that lies near the starting structure, and from the starting structure too where the guess goes far. A few collinear magnetic orders are tried wherever a moment survives, and the relaxation keeps the starting symmetry unless such an order lowers it. All this is at 0 K, for perfectly ordered crystals, without zero-point energy, spin–orbit coupling, a Hubbard U or long-range dispersion forces. Here r²SCAN relaxes each crystal first and searches its magnetic orders. r²SCANh then relaxes it again on a coarser k-mesh, and its energy is corrected to the usual mesh by the change that r²SCAN shows between the two. That leaves an error of about 2 meV per atom in an insulator, and up to 20 in a metal. Where both functionals give a crystal no moments and a gap of over 0.15 eV, and r²SCAN shows that the coarser mesh displaces its structure, that is corrected in the same way."}, "values": {"volume_Å3_per_atom": 12.0, "density_g_per_cm3": 4.33, "formation_energy_eV_per_atom": -2.595, "band_gap_eV": 2.88, "least_direct_gap_eV": 3.06, "magnetic_order": "antiferromagnetic", "net_spin_moment_μB_per_formula_unit": 0.0, "largest_atomic_spin_moment_μB": 3.43}, "structure": {"cell": {"a": 4.663, "c": 3.313}, "sites": [["Fe", "2a", 0, 0, 0], ["F", "4f", 0.3004, 0.3004, 0]], "relaxed_in": "r²SCANh", "starting_structure": "a measured one from the Crystallography Open Database", "before_relaxation": {"space_group": "P4_2/mnm", "cell": {"a": 4.695, "c": 3.31}, "sites": [["Fe", "2a", 0, 0, 0], ["F", "4f", 0.301, 0.301, 0]]}}, "measured": ["Measured at an unlisted temperature: a = 4.695 Å and c = 3.310 Å (Baur and Khan, Acta Crystallographica B, 1971; COD 9007536). The relaxed volume is 1.3% smaller. In the measured cell, the relaxed fractional coordinates put every atom within 0.01 Å of its measured place."], "notes_on_the_results": {"notes": ["Relaxed FeF₂: space group P4_2/mnm, 6 atoms in the primitive cell, 12.00 Å³ per atom, 4.33 g/cm³", "Neighbours: Fe has 6 F (2 at 1.98 and 4 at 2.12 Å) [FeF₆ octahedron, angles 77 to 103°]. F has 3 Fe (1 at 1.98 and 2 at 2.12 Å). The shortest Fe–Fe distance is 3.31 Å.", "Formation energy: −2.595 eV per atom, from ferromagnetic bcc Fe (space group Im-3m) and F₂ molecules.", "Magnetism: antiferromagnetic, with no net moment. Spins are parallel out to 3.31 Å, and opposed in all of the Fe–Fe pairs at 3.69 Å and in none at 4.66 Å. The spins form alternating (100) layers, 2.3 Å apart. The moments within atomic spheres, whose radii are about 0.4 of each atom's shortest bond and so grow with it, are Fe ±3.43 μB. r²SCAN searched the magnetic orders from nine collinear starts, and its best with opposed spins was then relaxed in r²SCANh, as were parallel spins. In r²SCANh it lies 25 meV per Fe below them. In r²SCAN itself, the best order with opposed spins lies 34 meV per Fe below parallel spins.", "r²SCAN had relaxed the crystal to 12.01 Å³ per atom.", "Band gap (r²SCANh): 2.88 eV, indirect, from A to Γ. The least direct gap is 3.06 eV, at a point near k = (0.36, 0.36, 0.5). On this structure r²SCAN's gap is 1.26 eV, and direct, at A. Here k is in the reciprocal axes of the conventional cell."]}, "run_times": {"this_calculation": ["r²SCAN single point, 20 runs: from 1 s (6 atoms, 72 k-points, light settings) to 72 s (24 atoms, 32 k-points, spin-polarised, light settings) on 4 vCPUs, summing to 4.4 min.", "r²SCAN relaxation (6 atoms, 175 k-points, spin-polarised, 6 steps): 20 s on 4 vCPUs (Intel Xeon).", "r²SCAN relaxation (6 atoms, 504 k-points, spin-polarised, 6 steps): 23 s on 16 vCPUs (Intel Xeon).", "r²SCANh single point, 4 runs (6 atoms, 64 k-points, spin-polarised): 11 to 16 s each on 16 vCPUs, summing to 50 s.", "PBEsol+U single point, 4 runs (6 atoms, 54 k-points, spin-polarised): 2 to 4 s each on 4 vCPUs, summing to 11 s.", "PBEsol+U search for the lowest filling of the orbitals, 2 runs (6 atoms, 54 k-points, spin-polarised, light settings): 5 to 7 s each on 4 vCPUs (AMD EPYC).", "r²SCANh relaxation, 2 runs (6 atoms, 64 k-points, spin-polarised, 4 steps): 33 to 52 s each on 16 vCPUs (AMD EPYC).", "r²SCAN single point with band energies, 2 runs (6 atoms, 504 k-points, spin-polarised): 22 s (bands at 152 k-points) and 27 s (bands at 23 k-points) on 4 vCPUs.", "r²SCANh single point with band energies (6 atoms, 175 k-points, bands at 4 k-points, spin-polarised): 44 s on 16 vCPUs (AMD EPYC).", "Together these used 77 vCPU-minutes."]}}